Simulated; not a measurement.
{"formula": "TiV3Sb2(PO4)6", "space_group": "P1", "property": "electric field gradients and quadrupole couplings", "method": {"name": "r²SCAN+U (U = 1.4 eV on Ti and 1 eV on V)", "program": "dft", "known_error": "In our tests on 74 crystals, none a known magnet or with a U, 83 quadrupole couplings lay typically 10% from the measured ones, but small ones can be far off, and in four salts with nearly degenerate d orbitals Fe's Mössbauer splittings were mostly 1.6 to 3 times too large."}, "notes": ["The gradients are for atoms at rest. Vzz is the tensor's principal value of largest size. A coupling is the size of eQVzz/h, for the isotope's tabulated quadrupole moment Q (Stone, IAEA, INDC(NDS)-0833, 2021). A site's number counts its element's sites in the structure's order.", "Spin–orbit coupling is left out, which can move the gradients at and beside Sb. In our tests it moved some heavy elements' by next to nothing, and Bi's in Bi₂Se₃ by over half.", "The gradients are those of the magnetic state, whose order, uneven filling of the orbitals or slight distortion can give a site a gradient or an asymmetry that the structure's symmetry forbids. Where it makes a site's atoms differ, the largest is given. An NQR line leaves out the hyperfine field of that order, which would split it.", "The remaining notes are on the crystal's structure and ground state.", "In our tests on oxides, the gap in r²SCAN with a U missed measured ones by 0.5 eV on average, and was about as often too wide as too narrow.", "r²SCAN+U can choose the wrong magnetic order, or give one to a crystal that really has none.", "With a U, an order of the d orbitals can distort a crystal far more than it really does."], "caution": "Some of these results are doubtful; see the notes after them.", "structure": {"cell": {"a": 8.605, "b": 8.61, "c": 8.912, "alpha": 61.23, "beta": 61.24, "gamma": 60.05}, "sites": [["Ti", "1a", 0, 0, 0], ["V", "1a", 0.2063, 0.2059, 0.3886], ["V", "1a", 0.5009, 0.5003, 0.5005], ["V", "1a", 0.7045, 0.704, 0.8874], ["Sb", "1a", 0.3435, 0.337, 0.9831], ["Sb", "1a", 0.8431, 0.8416, 0.4819], ["P", "1a", 0.1047, 0.8152, 0.6873], ["P", "1a", 0.3201, 0.6036, 0.1841], ["P", "1a", 0.3984, 0.1063, 0.6815], ["P", "1a", 0.6013, 0.8933, 0.1873], ["P", "1a", 0.8175, 0.3991, 0.6787], ["P", "1a", 0.8971, 0.3203, 0.1814], ["O", "1a", 0.0482, 0.8491, 0.8616], ["O", "1a", 0.0916, 0.3001, 0.1835], ["O", "1a", 0.1323, 0.7648, 0.1796], ["O", "1a", 0.1358, 0.9793, 0.5181], ["O", "1a", 0.2464, 0.0539, 0.8533], ["O", "1a", 0.2664, 0.627, 0.6849], ["O", "1a", 0.3029, 0.4282, 0.1822], ["O", "1a", 0.3531, 0.548, 0.3575], ["O", "1a", 0.3721, 0.1412, 0.5094], ["O", "1a", 0.4255, 0.0879, 0.192], ["O", "1a", 0.4298, 0.2697, 0.6733], ["O", "1a", 0.4822, 0.6406, 0.0109], ["O", "1a", 0.5438, 0.7414, 0.3585], ["O", "1a", 0.5918, 0.9297, 0.684], ["O", "1a", 0.6309, 0.4329, 0.669], ["O", "1a", 0.634, 0.8734, 0.0138], ["O", "1a", 0.7457, 0.3475, 0.3549], ["O", "1a", 0.764, 0.9197, 0.1868], ["O", "1a", 0.7998, 0.5935, 0.6781], ["O", "1a", 0.8451, 0.2496, 0.8535], ["O", "1a", 0.8697, 0.4845, 0.0107], ["O", "1a", 0.9279, 0.7942, 0.6909], ["O", "1a", 0.9319, 0.1353, 0.1673], ["O", "1a", 0.9829, 0.3705, 0.5081]], "relaxed_in": "r²SCAN+U (U = 1.4 eV on Ti and 1 eV on V)", "starting_structure": "a calculated one from the Materials Project"}, "values": {"sites": {"Ti": {"Vzz_1e21_V_per_m2": 7.14, "asymmetry": 0.46, "isotope": "49Ti", "quadrupole_coupling_size_MHz": 42.7, "highest_NQR_line_MHz": 8.95}, "V1": {"Vzz_1e21_V_per_m2": -7.29, "asymmetry": 0.72, "isotope": "51V", "quadrupole_coupling_size_MHz": 9.17, "highest_NQR_line_MHz": 1.86}, "V2": {"Vzz_1e21_V_per_m2": -7.45, "asymmetry": 0.57, "isotope": "51V", "quadrupole_coupling_size_MHz": 9.37, "highest_NQR_line_MHz": 1.94}, "V3": {"Vzz_1e21_V_per_m2": -6.57, "asymmetry": 0.99, "isotope": "51V", "quadrupole_coupling_size_MHz": 8.26, "highest_NQR_line_MHz": 1.58}, "Sb1": {"Vzz_1e21_V_per_m2": -23.0, "asymmetry": 0.03, "Vzz_axis": "at 43° to its shortest bond (to O)", "isotope": "121Sb", "quadrupole_coupling_size_MHz": 302, "highest_NQR_line_MHz": 90.5}, "Sb2": {"Vzz_1e21_V_per_m2": -23.3, "asymmetry": 0.03, "Vzz_axis": "at 41° to its shortest bond (to O)", "isotope": "121Sb", "quadrupole_coupling_size_MHz": 306, "highest_NQR_line_MHz": 91.7}, "P1": {"Vzz_1e21_V_per_m2": 4.12, "asymmetry": 0.26}, "P2": {"Vzz_1e21_V_per_m2": 3.95, "asymmetry": 0.37}, "P3": {"Vzz_1e21_V_per_m2": 3.94, "asymmetry": 0.41}, "P4": {"Vzz_1e21_V_per_m2": 4.16, "asymmetry": 0.16}, "P5": {"Vzz_1e21_V_per_m2": 4.12, "asymmetry": 0.4}, "P6": {"Vzz_1e21_V_per_m2": 4.06, "asymmetry": 0.41}, "O1": {"Vzz_1e21_V_per_m2": 9.36, "asymmetry": 0.08, "isotope": "17O", "quadrupole_coupling_size_MHz": 5.8, "highest_NQR_line_MHz": 1.74}, "O2": {"Vzz_1e21_V_per_m2": 10.2, "asymmetry": 0.94, "isotope": "17O", "quadrupole_coupling_size_MHz": 6.28, "highest_NQR_line_MHz": 1.68}, "O3": {"Vzz_1e21_V_per_m2": 8.74, "asymmetry": 0.38, "isotope": "17O", "quadrupole_coupling_size_MHz": 5.41, "highest_NQR_line_MHz": 1.58}, "O4": {"Vzz_1e21_V_per_m2": 9.77, "asymmetry": 0.3, "isotope": "17O", "quadrupole_coupling_size_MHz": 6.04, "highest_NQR_line_MHz": 1.78}, "O5": {"Vzz_1e21_V_per_m2": 9.33, "asymmetry": 0.08, "isotope": "17O", "quadrupole_coupling_size_MHz": 5.78, "highest_NQR_line_MHz": 1.73}, "O6": {"Vzz_1e21_V_per_m2": 8.96, "asymmetry": 0.53, "isotope": "17O", "quadrupole_coupling_size_MHz": 5.55, "highest_NQR_line_MHz": 1.59}, "O7": {"Vzz_1e21_V_per_m2": 10.4, "asymmetry": 0.89, "isotope": "17O", "quadrupole_coupling_size_MHz": 6.41, "highest_NQR_line_MHz": 1.73}, "O8": {"Vzz_1e21_V_per_m2": 9.83, "asymmetry": 0.15, "isotope": "17O", "quadrupole_coupling_size_MHz": 6.08, "highest_NQR_line_MHz": 1.82}, "O9": {"Vzz_1e21_V_per_m2": 9.51, "asymmetry": 0.34, "isotope": "17O", "quadrupole_coupling_size_MHz": 5.89, "highest_NQR_line_MHz": 1.73}, "O10": {"Vzz_1e21_V_per_m2": 9.81, "asymmetry": 0.95, "isotope": "17O", "quadrupole_coupling_size_MHz": 6.07, "highest_NQR_line_MHz": 1.62}, "O11": {"Vzz_1e21_V_per_m2": 9.08, "asymmetry": 0.37, "isotope": "17O", "quadrupole_coupling_size_MHz": 5.62, "highest_NQR_line_MHz": 1.65}, "O12": {"Vzz_1e21_V_per_m2": 9.32, "asymmetry": 0.03, "isotope": "17O", "quadrupole_coupling_size_MHz": 5.77, "highest_NQR_line_MHz": 1.73}, "O13": {"Vzz_1e21_V_per_m2": 9.77, "asymmetry": 0.03, "isotope": "17O", "quadrupole_coupling_size_MHz": 6.05, "highest_NQR_line_MHz": 1.81}, "O14": {"Vzz_1e21_V_per_m2": 9.97, "asymmetry": 0.93, "isotope": "17O", "quadrupole_coupling_size_MHz": 6.17, "highest_NQR_line_MHz": 1.65}, "O15": {"Vzz_1e21_V_per_m2": 9.12, "asymmetry": 0.32, "isotope": "17O", "quadrupole_coupling_size_MHz": 5.64, "highest_NQR_line_MHz": 1.66}, "O16": {"Vzz_1e21_V_per_m2": 9.63, "asymmetry": 0.32, "isotope": "17O", "quadrupole_coupling_size_MHz": 5.96, "highest_NQR_line_MHz": 1.75}, "O17": {"Vzz_1e21_V_per_m2": 9.76, "asymmetry": 0.18, "isotope": "17O", "quadrupole_coupling_size_MHz": 6.04, "highest_NQR_line_MHz": 1.8}, "O18": {"Vzz_1e21_V_per_m2": 8.69, "asymmetry": 0.45, "isotope": "17O", "quadrupole_coupling_size_MHz": 5.38, "highest_NQR_line_MHz": 1.56}, "O19": {"Vzz_1e21_V_per_m2": 10.4, "asymmetry": 0.91, "isotope": "17O", "quadrupole_coupling_size_MHz": 6.43, "highest_NQR_line_MHz": 1.73}, "O20": {"Vzz_1e21_V_per_m2": 9.33, "asymmetry": 0.13, "isotope": "17O", "quadrupole_coupling_size_MHz": 5.77, "highest_NQR_line_MHz": 1.73}, "O21": {"Vzz_1e21_V_per_m2": 9.52, "asymmetry": 0.28, "isotope": "17O", "quadrupole_coupling_size_MHz": 5.89, "highest_NQR_line_MHz": 1.74}, "O22": {"Vzz_1e21_V_per_m2": 9.83, "asymmetry": 0.96, "isotope": "17O", "quadrupole_coupling_size_MHz": 6.09, "highest_NQR_line_MHz": 1.62}, "O23": {"Vzz_1e21_V_per_m2": 9.01, "asymmetry": 0.29, "isotope": "17O", "quadrupole_coupling_size_MHz": 5.58, "highest_NQR_line_MHz": 1.65}, "O24": {"Vzz_1e21_V_per_m2": 9.28, "asymmetry": 0.05, "isotope": "17O", "quadrupole_coupling_size_MHz": 5.75, "highest_NQR_line_MHz": 1.72}}}, "ground_state": {"method": "r²SCAN+U", "program": "dft", "energy_above_hull_meV_per_atom": 62, "magnetic_order": "ferromagnetic", "kind_of_order_is_decided_in_this_method": false}, "notes_on_the_results": {"notes": ["By Löwdin's projections, Sb1's p orbital along the axis of Vzz holds 0.62 electrons, and the two across it 0.45 each on average; Sb2's p orbital along the axis of Vzz holds 0.62 electrons, and the two across it 0.45 each on average. These counts move charge from anions to cations, so they compare only between sites with like neighbours, and to about 0.03 electron. In our tests an imbalance of under 0.2 electron followed the gradient poorly.", "Where the asymmetry is near 1, Vzz's sign and axis say little.", "The remaining notes are on the crystal's structure and ground state.", "The crystal's relaxation began in space group R3 with 36 atoms in the primitive cell, and didn't keep that symmetry.", "The magnetic order is undecided, since the lowest states are too close to rank with confidence.", "The gap depends on the order: in r²SCAN+U and on the same k-points, another state, with opposed spins and no net moment, has a gap that is 0.05 eV wider.", "The electrons with a U may settle in several states, and this is the lowest that a search found in this cell."]}, "run_times": {"this_property": ["r²SCAN+U single point with electric field gradients (36 atoms, 144 k-points, spin-polarised): 4.3 min on 16 vCPUs (AMD EPYC).", "r²SCAN+U single point (36 atoms, 144 k-points, spin-polarised): 5.8 min on 16 vCPUs (AMD EPYC).", "Together these used 2.7 vCPU-hours."]}}